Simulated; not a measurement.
{"formula": "Ag5SbS4", "space_group": "Cmc2_1", "property": "surface energy and band edges", "of": {"face": "(1 0 0)", "termination": "S, with 2 Ag at 0.34 Å beneath it as cut"}, "method": {"name": "r²SCAN on a slab, with HSE06 for the band edges that are marked so", "program": "dft", "known_error": "In our tests on ten faces, ionisation energies were on average 0.4 eV off in HSE06 and 0.8 in r²SCAN, and up to 1.1 and 1.7 too low (MgO), and seven faces' affinities 0.3 and 0.4 eV off on average, and up to 0.9 and 1.2; the surface energy is untested."}, "notes": ["The cut breaks 14.7 Ag–S (2.54 to 3.00 Å) bonds per nm², besides 7.3 Ag–Ag (2.95 to 3.02 Å) contacts, for the two new faces together.", "The slab is bare and stoichiometric. A learned potential (PET-OMat) chose its cut and starting positions, from which r²SCAN relaxed it, with its middle held. A reconstruction may have been missed.", "The values leave out spin–orbit coupling.", "The remaining notes are on the crystal's structure and ground state.", "r²SCAN puts Cu's and Ag's filled d levels too high, so such a compound's gap is typically 0.6 to 1.1 eV too narrow, and can close."], "caution": "Some of these results are doubtful; see the notes after them.", "values": {"surface_energy_J_per_m2": 0.25, "ionisation_energy_eV": 5.31, "electron_affinity_eV": 4.29, "ionisation_energy_hse06_eV": 5.68, "electron_affinity_hse06_eV": 4.12, "gap_at_face_eV": 1.01, "tensile_surface_stress_averaged_over_directions_N_per_m": 0.1, "outer_atoms_move_out_from_slab_middle_A": {"S": 0.26}}, "structure": {"cell": {"a": 7.79, "b": 12.387, "c": 8.811}, "sites": [["Ag", "4a", 0, 0.1426, 0], ["Ag", "8b", 0.1927, 0.0592, 0.3485], ["Ag", "8b", 0.1845, 0.3776, 0.161], ["Sb", "4a", 0, 0.3267, 0.5645], ["S", "4a", 0, 0.0254, 0.6522], ["S", "4a", 0, 0.4843, 0.9713], ["S", "8b", 0.2318, 0.2659, 0.3974]], "relaxed_in": "r²SCAN", "starting_structure": "a measured one from the Crystallography Open Database", "slab": {"atoms": 100, "thickness_A": 19.5, "surface_cell": {"a": 8.81, "b": 12.39, "gamma": 90.0}}}, "ground_state": {"method": "r²SCAN", "program": "dft", "energy_above_hull_meV_per_atom": 8, "magnetic_order": "none"}, "notes_on_the_results": {"notes": ["Relaxing moves Ag atoms by up to 1.1 Å, so the values are of a face that has rearranged, and may no longer end as it was cut."]}, "run_times": {"this_property": ["The learned potential PET-OMat, first guess at the structure, which DFT may not use (20 atoms): 7 s on 4 vCPUs (Intel Xeon).", "The learned potential PET-OMat, screening and relaxations of candidate slabs, 4 runs (at most 128 atoms): from 2.4 min (1 face) to 12 min (15 faces) on 16 vCPUs (AMD EPYC), summing to 21 min.", "r²SCAN relaxation in a fixed cell, 6 runs (cell with vacuum): from 38 s (40 atoms, 6 k-points, 6 steps) to 1.7 min (60 atoms, 6 k-points, 8 steps) on 16 vCPUs (AMD EPYC), summing to 6.1 min.", "r²SCAN single point, 13 runs: from 18 s (40 atoms, 9 k-points, cell with vacuum) to 6.8 min (120 atoms, 20 k-points, cell with vacuum) on 16 vCPUs (AMD EPYC), summing to 20 min.", "r²SCAN single point, 7 runs: from 18 s (20 atoms, 3×3×3 k-mesh) to 47 s (40 atoms, 4 k-points, cell with vacuum) on 4 vCPUs (AMD EPYC), summing to 4.1 min.", "r²SCAN single point with band energies, 3 runs (cell with vacuum): from 94 s (60 atoms, 6 k-points, bands at 17 k-points) to 3.6 min (100 atoms, 6 k-points, bands at 14 k-points) on 16 vCPUs (AMD EPYC), summing to 6.9 min.", "r²SCAN single point with band energies, 2 runs (20 atoms, bands at 1 k-point): 19 s (3×3×3 k-mesh) and 24 s (45 k-points) on 4 vCPUs (AMD EPYC).", "HSE06 single point with band energies (20 atoms, 45 k-points, bands at 1 k-point): 64 s on 16 vCPUs (AMD EPYC).", "HSE06 single point, 2 runs (cell with vacuum): 86 s (40 atoms, 4 k-points) and 1.8 min (60 atoms, 2 k-points) on 16 vCPUs (AMD EPYC).", "Together these used 16 vCPU-hours.", "These runs were for 6 cuts of its faces together."]}}